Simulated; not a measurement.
{"formula": "Y2Ni3CuP4", "space_group": "P-4m2", "property": "Bader charges", "method": {"name": "r²SCAN, with Bader's analysis of the density", "program": "our DFT code", "known_error": "In our tests on over 100 crystals, our DFT code's and VASP's mean charges of an element differed by 0.01 e in the median, and by about 0.3 e at most, in perchlorates, where our DFT code's match a calculation with all the electrons."}, "notes": ["Sites are numbered by element in the order of the structure's list, and are given only where an element's atoms differ by 0.05 e or more.", "A Bader charge is not an oxidation state: in a salt it's usually smaller, and in an alloy it also counts how the atoms share the space.", "Our own script averages the atoms' charges, and gives any maximum of the density on a bond between two like atoms of a non-metal or metalloid to those atoms.", "Electrons between the atoms, as in an electride, count as an atom's unless the density has a maximum there."], "structure": {"cell": {"a": 3.985, "c": 9.099}, "sites": [["Y", "2g", 0, 0.5, 0.2544], ["Ni", "1a", 0, 0, 0], ["Ni", "2g", 0, 0.5, 0.6141], ["Cu", "1b", 0.5, 0.5, 0], ["P", "1c", 0.5, 0.5, 0.5], ["P", "1d", 0, 0, 0.5], ["P", "2g", 0, 0.5, 0.8638]], "relaxed_in": "r²SCAN", "starting_structure": "a calculated one from the Alexandria database"}, "values": {"mean_charges_e": {"Y": 1.78, "Ni": -0.14, "Cu": 0.1, "P": -0.81}, "charges_of_unlike_sites_e": {"Ni1": -0.09, "Ni2": -0.17, "P1": -0.59, "P2": -0.59, "P3": -1.03}, "mean_basin_volumes_Å3": {"Y": 14.1, "Ni": 12.0, "Cu": 12.0, "P": 17.1}}, "ground_state": {"method": "r²SCAN", "program": "our DFT code", "energy_above_hull_meV_per_atom": 36, "magnetic_order": "none"}, "run_times": {"this_property": ["Our DFT code, r²SCAN single point with Bader charges (10 atoms, 600 k-points): 41 s on 4 vCPUs (AMD EPYC)."]}}